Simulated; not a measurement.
{"formula": "CsNiSbCl6", "space_group": "P312", "property": "magnetic ground state among collinear orders", "method": {"name": "r²SCAN+U+rVV10 (U = 2.4 eV on Ni)", "program": "dft", "known_error": "On oxides and halides with a U in our tests, it told rightly whether a magnet has a net moment or is an antiferromagnet in 158 of 184, missed measured ordered moments by 0.3 μB on average, and gave an order to 10 of 11 that really have none. Its competing phases and elements may have used any of our builds. Put on one zero, their energies agreed within 0.13 meV per atom in nine of ten, but about one magnetic run in fifty ended in another state."}, "notes": ["The moments are spins alone, and a site's is that within a sphere whose radius is about 0.4 of its atom's shortest bond.", "The values with spin–orbit coupling rest on a further run, with no atom moved and the spins started along c. All the others leave it out.", "In our tests on five chlorides and bromides, the gap in r²SCAN with a U was up to 1.5 eV too narrow."], "caution": "Some of these results are doubtful; see the notes after them.", "values": {"magnetic_order": "ferromagnetic", "kind_of_order_is_decided_in_this_method": false, "net_moment_μB_per_formula_unit": 2.0, "magnetisation_T": 0.08, "site_moments_μB": {"Ni": 1.69, "Cl": 0.04}, "with_spin_orbit": {"sizes_of_spin_moments_μB": {"Ni": 1.69}, "net_spin_moment_μB_per_formula_unit": 2.0}, "without_it_on_the_same_k_points": {"sizes_of_spin_moments_μB": {"Ni": 1.69}, "net_spin_moment_μB_per_formula_unit": 2.0}, "list_of_orders": [{"order": "spins opposed in 2/3 of the Ni–Ni pairs at 6.57 Å and none at 7.76 Å", "energy_meV_per_magnetic_atom": -0.1}, {"order": "spins opposed in none of the Ni–Ni pairs at 6.57 Å and all at 7.76 Å", "energy_meV_per_magnetic_atom": -0.1}, {"order": "spins opposed in 2/3 of the Ni–Ni pairs at 6.57 Å and all at 7.76 Å", "energy_meV_per_magnetic_atom": -0.1}, {"order": "parallel spins", "energy_meV_per_magnetic_atom": 0}]}, "structure": {"cell": {"a": 6.567, "c": 7.758}, "sites": [["Cs", "1a", 0, 0, 0], ["Ni", "1d", "1/3", "2/3", 0.5], ["Sb", "1f", "2/3", "1/3", 0.5], ["Cl", "6l", 0.0275, 0.3781, 0.6851]], "relaxed_in": "r²SCAN+U+rVV10 (U = 2.4 eV on Ni)", "starting_structure": "a calculated one from the Alexandria database"}, "ground_state": {"method": "r²SCAN+U+rVV10", "program": "dft", "energy_above_hull_meV_per_atom": 77}, "notes_on_the_results": {"notes": ["By their coarse meshes of k-points, the list's energies can be several meV off.", "The lowest orders that were compared lie within 1 meV per magnetic atom of each other, so in this method the crystal would order only below about 10 K, if at all, unless other pairs of spins couple more strongly.", "The magnetic order is undecided, since the lowest states are too close to rank with confidence. One of them has opposed spins and no net moment, and the values are for another.", "This is the lowest state found from five collinear starts. The list's distances and energies, per Ni, are from rougher runs with fewer k-points, on the structure relaxed from parallel spins. With the full k-points, and relaxed only where that promised a gain, the best other state lies within 0.1 meV per Ni of it. In the rougher runs, an opposed order at −0.1 meV per Ni has a gap in r²SCAN+U+rVV10 that is 0.06 eV wider than parallel spins'. The list leaves out the state without moments, which lies at +2413."]}}